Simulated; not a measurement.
{"formula": "AlN", "space_group": "P6_3mc", "property": "the elastic constants, and the bulk, shear and Young's moduli, in a hybrid", "method": {"name": "small strains in a hybrid, starting from the crystal as relaxed in PBE0", "program": "dft", "run_in": "PBE0", "as_run": ["The DFT code strained the relaxed crystal in PBE0. Its stresses are corrected for a coarse k-mesh by runs of r²SCAN."], "in_general": "The crystal is strained slightly along each independent direction, in the hybrid that relaxed it and its own magnetic order. Each cell's atoms are relaxed on a coarse k-mesh, and r²SCAN's change of stress on a fine one corrects for that, except in a magnetic or correlated insulator, or where a strain nearly closes r²SCAN's gap. The moduli are Hill's means at 0 K. The DFT code relaxes the crystal and each strained cell's atoms, and gives the stresses. Our own scripts combine them and fit the constants."}, "notes": ["The DFT code strained the relaxed crystal in PBE0. Its stresses are corrected for a coarse k-mesh by runs of r²SCAN."], "structure": {"cell": {"a": 3.105, "c": 4.967}, "sites": [["Al", "2b", "1/3", "2/3", 0], ["N", "2b", "1/3", "2/3", 0.3821]], "relaxed_in": "PBE0", "starting_structure": "a measured one from the Crystallography Open Database"}, "values": {"bulk_modulus_in_GPa": 213, "shear_modulus_in_GPa": 131, "Young's_modulus_in_GPa": 327}, "notes_on_the_results": {"notes": ["Elastic constants in GPa (atoms relaxed under strains of about 1%, x along a and y in the plane of a and b): C₁₁ = 408, C₁₂ = 141, C₁₃ = 110, C₃₃ = 380, C₄₄ = 123.", "A polycrystal, by Hill's mean: bulk modulus 213 GPa, shear modulus 131 GPa, Young's modulus 327 GPa, Poisson's ratio 0.24.", "Held at the hybrid's lattice and not its own, and with its atoms relaxed, r²SCAN gives a bulk modulus of 213 GPa and a shear modulus of 133 GPa."]}, "run_times": {"this_calculation": ["r²SCAN relaxation in a fixed cell for the elastic constants, 5 runs (4 atoms, 600 k-points): from 4 s (3 steps) to 12 s (4 steps) on 4 vCPUs (AMD EPYC), summing to 38 s.", "PBE0 relaxation in a fixed cell for the elastic constants, 4 runs (4 atoms, 100 k-points): from 2 s to 14 s (both of those: 1 step) on 16 vCPUs, summing to 32 s.", "r²SCAN single point for the elastic constants, 8 runs (4 atoms): from 1 s (100 k-points) to 2 s (600 k-points) on 4 vCPUs (AMD EPYC), summing to 10 s.", "Together these used 12 vCPU-minutes."]}}